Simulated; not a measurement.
{"formula": "MgIrF6", "space_group": "P312", "property": "Bader charges", "method": {"name": "r²SCAN, with Bader's analysis of the density", "program": "our DFT code", "known_error": "In our tests on over 100 crystals, our DFT code's and VASP's mean charges of an element differed by 0.01 e in the median, and by about 0.3 e at most, in perchlorates, where our DFT code's match a calculation with all the electrons."}, "notes": ["A Bader charge is not an oxidation state: in a salt it's usually smaller, and in an alloy it also counts how the atoms share the space.", "Our own script averages the atoms' charges, and gives any maximum of the density on a bond between two like atoms of a non-metal or metalloid to those atoms.", "The values leave out spin–orbit coupling.", "The remaining notes are on the crystal's structure and ground state.", "With spin–orbit coupling a gap in r²SCAN is usually too narrow, so it needn't be nearer the real one than the gap without.", "The magnetic orders were compared without spin–orbit coupling, which is strong on Ir, and can change which is lowest.", "r²SCAN can choose the wrong magnetic order, or give one to a crystal that really has none."], "caution": "The crystal's structure or ground state is in some doubt; see the notes after the results.", "structure": {"cell": {"a": 4.845, "c": 4.651}, "sites": [["Mg", "1a", 0, 0, 0], ["Ir", "1d", "1/3", "2/3", 0.5], ["F", "6l", 0.0136, 0.3413, 0.2513]], "relaxed_in": "r²SCAN", "starting_structure": "a calculated one from the Alexandria database"}, "values": {"mean_charges_e": {"Mg": 1.81, "Ir": 2.21, "F": -0.67}, "mean_basin_volumes_Å3": {"Mg": 4.6, "Ir": 11.9, "F": 13.0}}, "ground_state": {"method": "r²SCAN", "program": "our DFT code", "energy_above_hull_meV_per_atom": 15, "magnetic_order": "antiferromagnetic"}, "notes_on_the_results": {"notes": ["The remaining notes are on the crystal's structure and ground state.", "The crystal lies 15 meV per atom above another structure of this formula, one built by analogy with a form of MgRhF₆, in space group R-3.", "Without a U, the gap in r²SCAN of a compound with moments on an open d shell can be several times too narrow.", "Spin–orbit coupling takes the ground state's largest spin moment from 0.51 to 0.32 μB."]}, "run_times": {"this_property": ["Our DFT code, r²SCAN single point with Bader charges (16 atoms, 256 k-points, spin-polarised): 18 s on 16 vCPUs (AMD EPYC)."]}}